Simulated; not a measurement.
{"formula": "FeSb2O4", "space_group": "Pbam", "property": "relaxed structure and ground state", "method": {"name": "optB86b-vdW", "program": "VASP 6.6.1", "in_general": "The crystal is relaxed with density functional theory in VASP, a plane-wave PAW code, using optB86b-vdW, a nonlocal van der Waals functional, with spin. DFT starts from a learned potential's guess (PET-MAD or PET-OMat) where that lies near the starting structure, and from the starting structure too where the guess goes far. A few collinear magnetic orders are tried wherever a moment survives, and the relaxation keeps the starting symmetry unless such an order lowers it. All this is at 0 K, for perfectly ordered crystals, without zero-point energy, spin–orbit coupling or a Hubbard U. VASP gives the energies, forces and stresses, and our own optimiser moves the atoms and the cell, with the stress corrected for the finite cutoff.", "caveats": ["This functional's exchange is a GGA's, which makes a magnetic insulator's gap far too narrow, or closes it. In our test rev-vdW-DF2 gave NiCl₂ 1.0 eV, where HSE06 gave 4.2.", "The ground state's runs didn't search the filling of the open d or f shell, so a state of lower energy, perhaps with a gap, may have been missed."]}, "notes": ["This functional's exchange is a GGA's, which makes a magnetic insulator's gap far too narrow, or closes it. In our test rev-vdW-DF2 gave NiCl₂ 1.0 eV, where HSE06 gave 4.2."], "values": {"volume_Å3_per_atom": 15.27, "density_g_per_cm3": 5.64, "band_gap_eV": 0.0, "magnetic_order": "antiferromagnetic", "net_spin_moment_μB_per_formula_unit": 0.0, "largest_atomic_spin_moment_μB": 3.32}, "structure": {"cell": {"a": 8.371, "b": 8.845, "c": 5.775}, "sites": [["Fe", "4e", 0, 0, 0.2247], ["Sb", "4g", 0.1522, 0.3285, 0], ["Sb", "4h", 0.1724, 0.6749, 0.5], ["O", "4g", 0.1573, 0.1056, 0], ["O", "4h", 0.094, 0.1425, 0.5], ["O", "8i", 0.1806, 0.837, 0.2499]], "relaxed_in": "optB86b-vdW", "starting_structure": "a measured one from the Crystallography Open Database", "before_relaxation": {"space_group": "P4_2/mbc", "cell": {"a": 8.59, "c": 5.913}, "sites": [["Fe", "4d", 0, 0.5, 0.25], ["Sb", "8h", 0.1659, 0.1764, 0], ["O", "8g", 0.1794, 0.6794, 0.25], ["O", "8h", 0.1412, 0.3982, 0]]}}, "measured": ["Measured at an unlisted temperature, in space group P4_2/mbc: a = 8.590 Å and c = 5.913 Å (Tschermaks Mineralogische und Petrographische Mitteilungen 22, 236, 1975; COD 9009583). The relaxed volume is 2.0% smaller. The relaxed crystal is less symmetric than the measured one: its cell's shape differs by strains of up to 3.6%, and its atoms are displaced by up to 0.15 Å."], "notes_on_the_results": {"notes": ["Relaxed FeSb₂O₄: space group Pbam, 28 atoms in the primitive cell, 15.27 Å³ per atom, 5.64 g/cm³", "The crystal began in space group P4_2/mbc with 28 atoms in the primitive cell, and lost some of that symmetry.", "Neighbours: Fe has 6 O (2 at 2.07, 2 at 2.09 and 2 at 2.18 Å) and 1 Fe at 2.60 Å [FeO₆ octahedron, angles 79 to 102°]. Sb1 has 3 O (1 at 1.97 and 2 at 2.01 Å) [SbO₃ trigonal pyramid]. Sb2 has 4 O (1 at 1.98, 2 at 2.04 and 1 at 2.75 Å) [SbO₃ trigonal pyramid; 2 more O at 3.28 Å]. O1 has 1 Sb at 1.97 Å and 2 Fe at 2.07 Å. O2 has 2 Sb at 1.98 and 2.75 Å and 2 Fe at 2.18 Å. O3 has 2 Sb at 2.01 and 2.04 Å and 1 Fe at 2.09 Å. The shortest Fe–Sb distance is 3.43 Å and Sb–Sb 3.51 Å.", "Elemental Fe couldn't be calculated in optB86b-vdW, so there is no formation energy.", "Magnetism: antiferromagnetic, with no net moment. Spins are parallel out to 5.78 Å, and opposed in all of the Fe–Fe pairs at 6.09 Å and in all at 6.62 Å. The spins form alternating (010) layers, 4.4 Å apart. In the usual tetragonal axes of the undistorted crystal, they are (100) layers. The moments within atomic spheres, whose radii are about 0.4 of each atom's shortest bond and so grow with it, are Fe ±3.32, O2 ±0.07, O1 ±0.11 μB.", "This is the lowest state found from 11 collinear starts. On the structure to which parallel spins first relaxed, rougher runs with fewer k-points give the states these energies in meV per Fe, by the share of Fe–Fe pairs that are opposed: this order (none at 2.92 Å and all at 6.03 Å), −10.3; parallel, 0; none at 2.92 Å and half at 6.03 Å, +2.7; half at 2.92 Å and half at 6.03 Å, +57; all at 2.92 Å and none at 6.03 Å, +112. With each relaxed and with the full k-points, this state lies 16.3 meV per Fe below parallel spins. The list leaves out further states, from +67 up.", "Parallel spins gain 13.4 meV per Fe by a distortion that changes the crystal's symmetry, to which an opposed order led, and the comparison allows for that.", "Band gap (optB86b-vdW): none, or under 0.05 eV, as the valence and conduction bands touch or nearly do. They are at most 0.04 eV apart, and the search goes no further. The density of states at the Fermi level, averaged over about 0.1 eV, is 0.20 per eV per atom."]}, "run_times": {"this_calculation": ["The learned potential PET-OMat, first guess at the structure, which DFT may not use (28 atoms): 13 s on 4 vCPUs (AMD EPYC).", "VASP, optB86b-vdW single point, 28 runs: from 90 s (28 atoms, 45 k-points, light settings) to 1.8 h (56 atoms, 64 k-points, spin-polarised) on 32 vCPUs, summing to 12 h.", "The learned potential PET-OMat, finite-difference Hessian to precondition DFT's relaxation, 7 runs: from 8 s (28 atoms) to 19 s (56 atoms) on 4 vCPUs, summing to 87 s.", "VASP, optB86b-vdW relaxation, 7 runs: from 32 min (28 atoms, 54 k-points, spin-polarised, 7 steps) to 6.7 h (56 atoms, 36 k-points, spin-polarised, 11 steps) on 32 vCPUs, summing to 22 h.", "VASP, optB86b-vdW single point with band energies (28 atoms, 120 k-points, bands at 139 k-points, spin-polarised): 69 min on 32 vCPUs (Intel Xeon).", "Together these used 1141 vCPU-hours."]}}